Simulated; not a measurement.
{"formula": "BaNd2Sc2O7", "space_group": "P4_2/mnm", "property": "lattice thermal conductivity", "of": {"temperature_K": 300}, "method": {"name": "the phonons' Boltzmann equation with three-phonon, four-phonon and isotope scattering, and wave-like tunnelling between branches, on forces from r²SCAN", "program": "Our DFT code, phono3py 4.13 and FourPhonon 1.3, with our own scripts for the force constants", "known_error": "Our test against measurement left out runs that failed such a check."}, "notes": ["The crystal is taken as perfectly ordered, and any mixing of its elements on one kind of site, as in a solid solution, would usually lower the conductivity, and greatly if their masses differ widely.", "The 4f levels of Nd, which scatter phonons and hold heat in a real crystal, are left out.", "Wavevectors q are in the reciprocal axes of the conventional cell.", "Our tests of these vibrations against measurement had no crystal with a partly filled 4f shell in the core.", "The remaining notes are on the crystal's structure and ground state.", "Nd is calculated as trivalent, with its 4f electrons held in the core, so their moment and levels are left out. Its PAW file is pslibrary's, regenerated with an added f projector that was set by agreement with VASP.", "The gap in r²SCAN is usually too narrow, but the 4f levels that are left out, above all Pr's and Tb's, can really lie inside a wide gap, and make the real one narrower still."], "caution": "Some of these results are doubtful; see the notes after them.", "values": {"conductivity_W_per_m_K": null}, "structure": {"cell": {"a": 5.803, "c": 20.348}, "sites": [["Ba", "4f", 0.2401, 0.2401, 0], ["Nd", "8j", 0.2256, 0.2256, 0.184], ["Sc", "8j", 0.2428, 0.2428, 0.3986], ["O", "4e", 0, 0, 0.0941], ["O", "4e", 0, 0, 0.3715], ["O", "4g", 0.2842, 0.7158, 0], ["O", "8h", 0, 0.5, 0.1131], ["O", "8j", 0.3123, 0.3123, 0.2908]], "relaxed_in": "r²SCAN", "starting_structure": "a calculated one from the Materials Project"}, "ground_state": {"method": "r²SCAN", "program": "our DFT code", "energy_above_hull_meV_per_atom": 0, "magnetic_order_without_4f_moments": "none"}, "notes_on_the_results": {"notes": ["The conductivity isn't settled, since the mesh of phonons is too coarse for it.", "The solution itself came to 4.02 W/(m K), as a mean over directions. That and the figures below may be far off, and count as no values. The force constants were fitted to the forces in 30 randomly displaced supercells, with Born charges found by perturbation theory in our DFT code with r²SCAN.", "By direction, the solution came to 4.08 W/(m K) in the plane of a and b, and 3.89 along c. These values by direction aren't settled, since the mesh of phonons is too coarse for them.", "The heat capacity is 2.38 MJ/(m³ K). In displacements as large as classical thermal motion's, the cubic forces are 14% of the harmonic ones. The strongest bonds set that figure, which says little of a loosely held atom. Over all the modes, most of which carry little heat, the phonons' widths are on average 2.7% of their frequencies. Four-phonon collisions make 4% of the scattering of those that carry the heat.", "Half of the heat is carried by phonons below 50 cm⁻¹, and nine tenths below 204, in a spectrum that reaches 710. Half is carried by free paths of over 52 nm, in modes that hold 0.45% of the heat capacity. Half is carried by phonons that are faster than 2.9 km/s, and half by those that live longer than 17 ps. These medians follow whichever modes still carry the heat, so more scattering can raise them.", "By frequency, in steps of 50 cm⁻¹ from zero, the shares of the heat are 49, 37, 2, 2, 3, 2 and 2%, with 4% above 350. By branch, counted from the lowest at each wavevector, the first 6 carry 21, 29, 9, 7, 5 and 11%, and the other 138 together 18%.", "These are the 8 modes with the largest shares of the heat on this mesh of 75 wavevectors, each with its number of equivalent wavevectors, its frequency, speed and lifetime, and their joint share: branch 2 at q = (1/5, 0, 0), ×4, 41 cm⁻¹, 3.3 km/s, 38 ps, 9.6%; branch 2 at q = (1/5, 0, 1/3), ×8, 44 cm⁻¹, 3.0 km/s, 22 ps, 7.5%; branch 1 at q = (1/5, 0, 1/3), ×8, 41 cm⁻¹, 2.9 km/s, 21 ps, 6.5%; branch 1 at q = (1/5, 0, 0), ×4, 40 cm⁻¹, 3.1 km/s, 26 ps, 5.8%; branch 3 at q = (0, 0, 1/3), ×2, 34 cm⁻¹, 6.1 km/s, 38 ps, 5.6%; branch 6 at q = (1/5, 0, 1/3), ×8, 72 cm⁻¹, 3.9 km/s, 8.9 ps, 5.1%; branch 2 at q = (0, 0, 1/3), ×2, 20 cm⁻¹, 3.5 km/s, 88 ps, 4.3%; branch 1 at q = (0, 0, 1/3), ×2, 20 cm⁻¹, 3.5 km/s, 88 ps, 4.3%. The modes nearest Γ also stand for the longer waves that the mesh misses, so their shares, and those of the lowest frequencies, depend on the mesh.", "It would be 4% higher without four-phonon scattering, 1% higher with one isotope of each element, and the same by relaxation times, which treat every collision as resisting the flow. Tunnelling between modes gives 18% of it, or 0.71 W/(m K), which is left out of the shares of the heat above. Our own correction for the longest sound waves, which phono3py's mesh samples poorly, gives 13% of the conductivity. In grains of 100 nm, whose walls scatter every phonon, it is 2.74 W/(m K), or 68% as much. That includes 0.71 W/(m K) of tunnelling, which was calculated again with the walls' scattering added to the modes' widths. Of the heat in those grains, tunnelling aside, half is carried below 62 cm⁻¹ and nine tenths below 274, and the lowest three branches carry 47%. Tunnelling isn't calculated again for the mean values without four-phonon scattering and with one isotope of each element, but is held at 0.71 W/(m K).", "By the fitted force constants, the lowest optical mode at Γ is 54 cm⁻¹, moving the atoms mostly perpendicular to c, with 58% of its kinetic energy on Ba, 19% on Nd, 12% on Sc and 10% on O; and the lowest mode of the waves that double the cell, at Z, is 29 cm⁻¹, moving the atoms mostly perpendicular to c, with 47% of its kinetic energy on Nd, 23% on Ba, 17% on O and 14% on Sc. Under 40 cm⁻¹ the fit can be off by tens of cm⁻¹, and can hide a weak instability. A mode can be low because its atoms are heavy, so these shares needn't show which atom is held most loosely.", "A separate calculation of its harmonic spectrum, by frozen waves, found no imaginary mode at its own wavevectors."]}, "run_times": {"this_property": ["Drawing of randomly displaced supercells: 3 s on 4 vCPUs (AMD EPYC).", "Our DFT code, r²SCAN single point, 34 runs: from 19 s (144 atoms, 2 k-points) to 93 s (240 atoms, 3 k-points) on 16 vCPUs, summing to 29 min.", "Our DFT code, r²SCAN DFPT permittivity and Born charges with their ground state (48 atoms, 16 k-points, 16-point k-mesh for the field's response in a reduced basis): 7.9 min on 16 vCPUs (AMD EPYC).", "phono3py and FourPhonon, phonon Boltzmann transport with three-phonon scattering and randomly sampled four-phonon processes, after a fit of force constants to given forces (48 atoms, 75 three-phonon q-points): 7.0 min on 16 vCPUs (AMD EPYC).", "Together these used 12 vCPU-hours."]}}